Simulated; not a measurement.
{"formula": "Ti3Nb2Mo3", "space_group": "Immm", "property": "orbital make-up of the electronic states", "method": {"name": "r²SCAN, with Löwdin's projections of the states", "program": "our DFT code", "known_error": "In our tests on 61 crystals, our DFT code and VASP agreed within 0.05 eV on a centre and 1 point on a share nine times in ten, but another choice of orbitals often changes a share by 10 to 60% of itself, and typically moves a centre by 0.1 eV, or by 0.3 for an early metal's d and 0.7 for a metal's p."}, "notes": ["Our DFT code projects the states on free atoms' orbitals, made orthogonal by Löwdin's method, and our own script averages over energy, so counts and shares are approximate.", "A shell's centre is the mean energy of the middle 80% of its filled states, over all its element's atoms, and its marks are the means around their 10% and 90% points. Its count includes its share of the bonds, so a formally empty shell has one too.", "Energies are from the Fermi level, and states are counted down to −17 eV. A shell may have gaps between its marks, so its centre is a mean and needn't be a level. Weight in a distant band can pull a mark far out, and the centre too.", "Densities of states are of both spins, and are converged to about 5%, except beside narrow peaks and in dips. Those at the Fermi level are averaged over about 0.1 eV, so beside a steep edge they take in its tail.", "The rest of the states lies in shells that aren't named, such as most elements' outer s, or in no orbital, as between the atoms. Most metals' empty p shells aren't projected on, so their neighbours' counts and shares take in part of that weight."], "values": {"filled_shells": {"Ti 3d": {"electrons_per_atom": 2.8, "centre_eV": -1.45, "lower_mark_eV": -3.1, "upper_mark_eV": -0.2}, "Nb 4d": {"electrons_per_atom": 4.3, "centre_eV": -1.87, "lower_mark_eV": -3.5, "upper_mark_eV": -0.4}, "Mo 4d": {"electrons_per_atom": 5.4, "centre_eV": -1.78, "lower_mark_eV": -3.3, "upper_mark_eV": -0.4}}, "states_at_the_fermi_level_per_eV_per_atom": 1.27, "mean_states_per_eV_per_atom_in_ranges_from_the_fermi_level": {"−1.5 to 0 eV": 1.38, "−0.3 to 0 eV": 1.32, "0 to 0.3 eV": 1.12, "0 to 1.5 eV": 0.66}, "shares_at_the_fermi_level_percent": {"Ti 3d": 35, "Mo 4d": 30, "Nb 4d": 20, "the rest": 15}, "states_at_the_fermi_level_per_eV_per_atom_of_its_element": {"Ti 3d": 1.18, "Nb 4d": 1.01, "Mo 4d": 1.03}}, "structure": {"cell": {"a": 3.242, "b": 4.705, "c": 17.254}, "sites": [["Ti", "2a", 0, 0, 0], ["Ti", "4j", 0.5, 0, 0.3821], ["Nb", "4i", 0, 0, 0.243], ["Mo", "2c", 0.5, 0.5, 0], ["Mo", "4j", 0.5, 0, 0.1234]], "relaxed_in": "r²SCAN", "starting_structure": "a calculated one from the Alexandria database"}, "ground_state": {"method": "r²SCAN", "program": "our DFT code", "energy_above_hull_meV_per_atom": 60, "magnetic_order": "none"}, "notes_on_the_results": {"notes": ["Within 1.5 eV of the Fermi level the density of states, per eV and atom and averaged over about 0.1 eV, is highest (1.57) at the lower end of that range. Within 1.5 eV of the Fermi level it is lowest (0.39) at +1.15 eV."]}, "run_times": {"this_property": ["Our DFT code, r²SCAN single point with density of states (8 atoms, 11×11×11 k-mesh, 21×21×21 k-mesh for the density of states): 49 s on 16 vCPUs (AMD EPYC)."]}}